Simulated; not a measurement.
{"material": "amorphous Ge₃₁In₁₈S₄₁Te₁₀", "family": "infrared chalcogenide glasses", "design": {"base": "S", "second": "Te", "second_percent": 10, "third": "Ge", "third_percent": 31, "fourth": "In", "fourth_percent": 18}, "nominal_atomic_percent": {"Ge": 31.0, "In": 18.0, "S": 41.0, "Te": 10.0}, "method": "One cell of this glass, which learned potentials quenched from the melt and DFT then relaxed. One cell's values scatter about the glass's. The melts were cooled under a load, which was chosen to bring six trial glasses near their measured densities. So fast a quench leaves more disorder than a real glass has, and the composition may really crystallise or unmix. VASP then calculated the cells in r²SCAN+rVV10 at one k-point, without spin. A cell counts as relaxed if no force is over 0.15 eV/Å. A learned potential proposes how the ions follow a strain or a field, and directions in which it slides are pinned. That can leave one cell's modulus a fifth too high. The moduli are Voigt's averages, an upper bound. Neighbours are counted within 0.4 Å of the sum of their covalent radii but not across four-membered rings, and their means are over the atoms. The mean bond length averages each kind of bond's median. The formation energy is from the elements' crystals and molecules, whose runs had their own cutoff and k-meshes, with no correction. The electrons' responses are plain r²SCAN's. The spectrum is of independent electrons on a finer mesh, with the empty bands raised by HSE06's shift. Tauc's line is fitted where α is 100,000 to 400,000 per cm. The index is at 1550 nm, from that spectrum alone. The index leaves out the defects' absorption, below the Tauc gap or under 0.25 eV in r²SCAN. A nearly gapless cell's index can be a fifth from the others'.", "check_against_measurements": {"summary": "Against measurements on chalcogenide films and glasses, this method's mean error, and its root-mean-square error in a change, were: density 3% low and 4% (32 cases, and 1 with no value); Young's modulus 14% low and 20% (32 cases); index 7% high and 11% (18 cases); dielectric constant κ 4% high and 24% (8 cases, and 2 with no value); Tauc gap 22% low and 29% (27 cases). Over amorphous materials of all sorts, they were 1% high and 2% for 50 bond lengths, and 1% high and 13% for 53 coordination numbers. Between like materials the Tauc gap did no better than predicting no change. There were too few cases to judge dielectric constant κ. No formation energy or thermal conductivity was compared.", "properties": {"density": {"bar": "met", "least_change_taken_as_resolved": "10%"}, "Young's modulus": {"bar": "missed, with an error in a change of 20%, against a bar of 13% and 44% for predicting no change", "least_change_taken_as_resolved": "22%"}, "refractive index": {"bar": "missed, with an error in a change of 11%, against a bar of 3.5% and 22% for predicting no change", "least_change_taken_as_resolved": "13%"}, "mean bond length": {"bar": "missed, with an error in a change of 2.7% among films, against a bar of 2% and 22% for predicting no change", "least_change_taken_as_resolved": "4%"}, "mean coordination number": {"bar": "missed, with an error in a change of 13% (15% among films), against a bar of 10% and 69% for predicting no change", "least_change_taken_as_resolved": "17%"}}, "failed": {"Tauc gap, between like materials": "an error in a change of 29%, against a bar of 9% and 24% for predicting no change"}}, "atoms_in_the_cell": {"Ge": 31, "In": 18, "S": 41, "Te": 10}, "density_g_per_cm3": 4.531, "youngs_modulus_gpa": 35.498, "mean_coordination": 3.28, "mean_bond_length_angstrom": 2.541, "formation_energy_ev_per_atom": -0.294, "bulk_modulus_gpa": 29.44, "shear_modulus_gpa": 13.663, "failures": [], "structure_from_the_learned_potential": {"cubic_cell_side_angstrom": 13.681, "positions_angstrom": {"Ge": [[4.873, 1.505, 10.997], [11.633, 13.169, 1.893], [6.231, 11.943, 9.741], [10.188, 7.68, 13.071], [1.114, 11.055, 12.186], [10.897, 7.984, 10.65], [9.388, 1.076, 4.605], [13.336, 8.1, 11.132], [7.781, 11.154, 1.695], [13.523, 0.478, 10.482], [10.849, 0.038, 13.124], [5.622, 9.526, 11.907], [7.019, 8.05, 9.441], [7.039, 7.388, 6.905], [1.563, 1.548, 8.789], [8.025, 4.545, 11.907], [7.718, 2.076, 3.128], [4.171, 11.408, 1.355], [11.556, 1.412, 3.511], [13.552, 10.399, 8.156], [12.827, 6.15, 7.011], [2.066, 12.306, 0.426], [6.0, 0.965, 7.759], [2.656, 10.355, 10.259], [7.022, 13.224, 12.375], [9.266, 12.29, 4.995], [7.442, 1.126, 0.777], [0.564, 6.31, 2.126], [7.626, 8.221, 13.147], [7.016, 11.637, 6.127], [5.078, 7.761, 5.386]], "In": [[9.457, 0.47, 10.447], [9.329, 4.864, 8.118], [10.525, 9.515, 6.878], [10.559, 4.254, 1.3], [12.247, 4.359, 10.538], [11.58, 1.897, 7.59], [1.391, 0.578, 4.178], [1.575, 2.818, 12.547], [10.25, 6.439, 4.513], [5.502, 13.582, 4.962], [1.437, 8.147, 4.953], [4.367, 8.744, 2.1], [1.749, 5.487, 8.598], [4.195, 1.876, 1.778], [2.965, 4.642, 4.732], [2.985, 11.368, 6.758], [4.502, 6.096, 12.437], [5.327, 4.437, 8.156]], "S": [[12.219, 8.055, 5.761], [12.883, 2.284, 12.052], [2.232, 2.667, 3.13], [10.202, 5.303, 12.67], [0.67, 5.703, 4.494], [8.165, 6.094, 10.048], [9.472, 1.953, 0.071], [2.697, 0.734, 13.515], [11.326, 6.415, 8.988], [7.283, 8.823, 1.661], [10.982, 11.87, 6.343], [9.266, 1.947, 6.639], [3.196, 7.346, 6.538], [1.681, 8.45, 2.514], [5.945, 2.761, 0.279], [7.667, 12.952, 8.096], [13.549, 3.267, 8.473], [5.267, 11.65, 12.999], [12.465, 3.05, 2.286], [6.464, 2.609, 9.463], [11.1, 4.745, 6.179], [4.976, 13.216, 2.447], [3.103, 13.674, 5.863], [4.485, 13.523, 9.28], [0.876, 10.388, 5.929], [0.161, 9.191, 13.039], [12.922, 1.177, 5.308], [3.948, 8.454, 13.19], [1.142, 8.659, 9.422], [3.396, 3.534, 6.902], [6.835, 6.023, 13.378], [8.687, 8.234, 5.524], [4.857, 9.761, 4.443], [5.718, 2.309, 4.116], [7.267, 5.093, 6.601], [11.812, 13.597, 9.07], [10.191, 3.11, 9.666], [1.533, 11.917, 8.85], [2.845, 2.845, 10.35], [0.193, 5.943, 11.619], [12.964, 12.302, 11.727]], "Te": [[4.994, 6.055, 3.337], [4.505, 6.653, 9.684], [5.156, 10.176, 7.993], [0.395, 12.184, 2.48], [9.037, 11.523, 12.968], [2.86, 4.68, 0.461], [11.496, 7.047, 2.119], [9.706, 9.955, 9.474], [10.293, 11.02, 2.88], [8.372, 4.64, 2.927]]}}, "structure_relaxed_by_dft": {"cubic_cell_side_angstrom": 13.63, "positions_angstrom": {"Ge": [[4.853, 1.535, 10.947], [11.604, 13.167, 1.902], [6.247, 11.933, 9.74], [10.214, 7.655, 13.017], [1.048, 11.002, 12.189], [10.853, 7.855, 10.503], [9.374, 1.111, 4.566], [13.286, 8.032, 11.063], [7.731, 11.1, 1.743], [13.481, 0.438, 10.454], [10.793, 0.067, 13.069], [5.641, 9.45, 11.865], [7.079, 8.021, 9.457], [6.996, 7.41, 6.886], [1.568, 1.572, 8.758], [8.039, 4.463, 11.794], [7.679, 2.093, 3.108], [4.129, 11.361, 1.345], [11.544, 1.502, 3.485], [13.544, 10.442, 8.239], [12.819, 5.902, 6.839], [1.997, 12.257, 0.475], [6.177, 0.961, 7.741], [2.706, 10.338, 10.357], [6.998, 13.135, 12.318], [9.299, 12.281, 4.956], [7.396, 1.137, 0.774], [0.605, 6.582, 1.876], [7.644, 8.156, 13.142], [7.111, 11.473, 6.136], [4.953, 7.798, 5.444]], "In": [[9.451, 0.374, 10.33], [9.276, 4.737, 7.984], [10.524, 9.506, 6.768], [10.502, 4.251, 1.244], [12.156, 4.325, 10.496], [11.524, 1.893, 7.55], [1.434, 0.52, 4.285], [1.525, 2.808, 12.543], [10.138, 6.345, 4.442], [5.595, 13.485, 4.998], [1.238, 8.16, 4.945], [4.458, 8.761, 2.104], [1.674, 5.557, 8.623], [4.168, 1.856, 1.817], [2.844, 4.624, 4.642], [3.046, 11.306, 6.766], [4.503, 6.005, 12.45], [5.252, 4.422, 8.113]], "S": [[12.231, 7.952, 5.742], [12.79, 2.24, 12.026], [2.154, 2.606, 3.123], [10.226, 5.296, 12.544], [0.601, 5.724, 4.205], [8.143, 5.985, 9.928], [9.404, 1.991, 0.012], [2.661, 0.698, 13.469], [11.33, 6.306, 8.787], [7.284, 8.733, 1.736], [11.091, 11.858, 6.235], [9.146, 1.868, 6.661], [3.048, 7.382, 6.555], [1.731, 8.595, 2.535], [5.869, 2.751, 0.258], [7.753, 12.812, 8.096], [13.495, 3.274, 8.446], [5.226, 11.602, 12.923], [12.461, 3.073, 2.174], [6.478, 2.663, 9.449], [10.976, 4.55, 6.021], [4.906, 13.126, 2.494], [3.197, 0.033, 5.954], [4.542, 13.508, 9.191], [0.858, 10.47, 5.971], [0.086, 9.113, 13.01], [12.885, 1.312, 5.296], [3.962, 8.407, 13.138], [1.199, 8.653, 9.445], [3.273, 3.568, 6.863], [6.877, 5.955, 13.31], [8.633, 8.213, 5.452], [4.783, 9.805, 4.505], [5.689, 2.297, 4.133], [7.163, 5.114, 6.527], [11.812, 13.503, 8.993], [10.114, 3.043, 9.648], [1.631, 11.92, 8.91], [2.809, 2.888, 10.331], [0.212, 5.883, 11.565], [12.833, 12.222, 11.687]], "Te": [[4.942, 6.079, 3.399], [4.421, 6.565, 9.721], [5.067, 10.051, 8.16], [0.378, 12.126, 2.58], [9.033, 11.475, 12.964], [2.796, 4.667, 0.541], [11.347, 7.136, 2.079], [9.571, 9.842, 9.349], [10.286, 10.979, 2.846], [8.283, 4.667, 2.836]]}}, "run_times": ["melt and quench on a learned NEP in LAMMPS, and an anneal on PET-MAD-S 1.6, 6 runs (100 atoms): 1,220 to 1,262 s each on 4 vCPUs (AMD EPYC).", "r²SCAN+rVV10 relaxation in VASP, 6 runs (100 atoms): 343 to 849 s each on 16 vCPUs (AMD EPYC).", "r²SCAN response to a field in VASP, 4 runs (100 atoms): 1,735 to 3,327 s each on 16 vCPUs (AMD EPYC, Intel Xeon).", "r²SCAN+rVV10 force constants in VASP, 4 runs (100 atoms): 420 to 1,093 s each on 16 vCPUs (AMD EPYC, Intel Xeon).", "r²SCAN+rVV10 elastic constants in VASP, 6 runs (100 atoms): 592 to 1,125 s each on 16 vCPUs (AMD EPYC, Intel Xeon).", "HSE06 levels in VASP, 4 runs (100 atoms): 164 to 282 s each on 16 vCPUs (AMD EPYC).", "r²SCAN optical spectrum in VASP, 4 runs (100 atoms): 304 to 603 s each on 16 vCPUs (AMD EPYC, Intel Xeon)."]}